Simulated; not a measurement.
{"formula": "CsBaPuCl6", "space_group": "P-31c", "property": "relaxed structure and formation energy", "method": {"name": "r²SCAN+rVV10", "program": "dft", "known_error": "On compounds of Pa to Cm in our tests, with or without rVV10, it missed over 50 measured formation enthalpies by 0.07 to 0.08 eV per atom and 147 volumes by 2.2% on average."}, "notes": ["A learned potential took the relaxation's first steps, and DFT finished it. No distortion of lower symmetry was looked for, except any that an order of spins or orbitals brings, so the crystal may be unstable against one.", "The values with spin–orbit coupling rest on a further run, with no atom moved and the spins started along c. All the others leave it out. With Pa to Cm we haven't tested the coupling's effect on the formation energy against measurement, and it can differ much between functionals and between programs.", "The hull is built from a list of measured and predicted phases of these elements, in the same method. Most of those were relaxed by a learned potential and then loosely by DFT, which in a few left the potential's cell as it was.", "In our tests the cohesive energies of Th to Cm missed by up to 1 eV per atom.", "The density takes Pu's mass number as 244.", "The formation energy is relative to bcc Cs, bcc Ba, distorted δ-Pu (not its usual form, antiferromagnetic in r²SCAN+rVV10, unlike the real metal) and Cl₂ molecules.", "Our list of phases has no other structure of this formula, so none was compared.", "A partly filled 5f shell has several states in r²SCAN, and a calculation can end in one that is up to 0.1 eV per atom above the lowest, with another gap and another ranking of the magnetic orders.", "The moments on plutonium are the spins alone, without the orbital moment, which opposes the spin and is usually as large or larger. The real moments on plutonium, and their order, may be quite different, or they may vanish. With five 5f electrons plutonium's real moment is about 1 μB at most, and with six it is zero, so a larger spin here doesn't mean a larger real moment.", "Plutonium has no stable isotope, so this crystal is radioactive.", "With spin–orbit coupling a gap in r²SCAN+rVV10 is usually too narrow, so it needn't be nearer the real one than the gap without.", "r²SCAN+rVV10 can choose the wrong magnetic order, or give one to a crystal that really has none."], "caution": "Some of these results are doubtful; see the notes after them.", "values": {"formation_energy_eV_per_atom": -2.573, "energy_above_hull_meV_per_atom": 92, "cohesive_energy_eV_per_atom": 4.19, "band_gap_eV": 1.14, "gap_is_direct": true, "least_direct_gap_eV": 1.14, "density_g_per_cm3": 3.5, "volume_Å3_per_atom": 38.3, "magnetic_order": "ferromagnetic", "kind_of_order_is_decided_in_this_method": false, "net_moment_μB_per_formula_unit": 5.0, "formation_energy_with_spin_orbit_eV_per_atom": -2.561, "band_gap_with_spin_orbit_eV": 0.98, "dimensions_of_bonding": 3, "is_polar": false, "nearest_neighbours_Å": {"Pu–Cl": 2.73, "Ba–Cl": 3.06, "Cs–Cl": 3.42}, "neighbours": {"Cs": "6 Cl at 3.42 Å [CsCl₆ octahedron, angles 83 to 97°]", "Ba": "6 Cl at 3.06 Å [BaCl₆ octahedron, angles 72 to 97°]", "Pu": "6 Cl at 2.73 Å [PuCl₆ octahedron, angles 83 to 94°]", "Cl": "1 Pu at 2.73 Å, 1 Ba at 3.06 Å and 1 Cs at 3.42 Å"}, "lowest_mixture_of_other_formulas": [{"formula": "Cs3PuCl6", "space_group": "C2/c", "share_of_atoms": 0.37, "formation_energy_eV_per_atom": -2.456, "structure_is_by_analogy": true}, {"formula": "BaCl2", "space_group": "Pnma", "share_of_atoms": 0.333, "formation_energy_eV_per_atom": -3.03, "structure_is_from": "the Materials Project"}, {"formula": "PuCl3", "space_group": "P6_3/m", "share_of_atoms": 0.296, "formation_energy_eV_per_atom": -2.514, "structure_is_from": "the Materials Project"}], "energy_above_that_mixture_meV_per_atom": 92}, "structure": {"cell": {"a": 7.824, "c": 13.005}, "sites": [["Cs", "2b", 0, 0, 0], ["Ba", "2c", "1/3", "2/3", 0.25], ["Pu", "2d", "2/3", "1/3", 0.25], ["Cl", "12i", 0.0317, 0.3923, 0.6327]], "relaxed_in": "r²SCAN+rVV10", "before_relaxation": {"source": "a calculated one from the Alexandria database", "space_group": "P-31c", "cell": {"a": 7.84, "c": 14.276}, "sites": [["Cs", "2b", 0, 0, 0], ["Ba", "2c", "1/3", "2/3", 0.25], ["Pu", "2d", "2/3", "1/3", 0.25], ["Cl", "12i", 0.0338, 0.3881, 0.6429]]}}, "notes_on_the_results": {"notes": ["Through its 6 Cl, Ba shares edges with 3 Pu. Through its 6 Cl, Pu shares edges with 3 Ba. That count leaves out Cs.", "The magnetic order is undecided, since the lowest states are too close to rank with confidence. The spins lie 7.8 Å or more apart and hardly couple, so they would be paramagnetic at all but the lowest temperatures.", "A distortion to a lower symmetry strains the crystal by up to 0.5% and shifts atoms by up to 0.04 Å, which is averaged out in the structure that is given.", "The band gap is direct, at M. Both edges of the gap belong to the majority spin. The valence bands are as high at Γ, to within 0.01 eV. r²SCAN puts the filled 5f levels of plutonium too high and the empty ones too low, so the real gap may be much wider than r²SCAN's, as it was by 1.5 to 2 eV in our tests of three dioxides."]}, "run_times": {"relaxation_and_ground_state": ["The learned potential PET-OMat, first guess at the structure, which DFT may not use (18 atoms): 10 s on 4 vCPUs (AMD EPYC).", "r²SCAN+rVV10 single point (18 atoms, 18 k-points, spin-polarised): 3.0 min on 4 vCPUs (Intel Xeon).", "r²SCAN+rVV10 single point, 24 runs (spin-polarised): from 15 s (18 atoms, 48 k-points, light settings) to 3.5 min (18 atoms, 60 k-points) on 16 vCPUs, summing to 30 min.", "r²SCAN+rVV10 relaxation, 10 runs (spin-polarised): from 2.1 min (18 atoms, 75 k-points, 2 steps) to 26 min (36 atoms, 48 k-points, 2 steps) on 16 vCPUs, summing to 96 min.", "r²SCAN+rVV10 single point with band energies, 3 runs (18 atoms, spin-polarised): from 94 s (12 k-points, bands at 15 k-points) to 2.8 min (60 k-points, bands at 64 k-points) on 16 vCPUs (Intel Xeon), summing to 6.7 min.", "r²SCAN+rVV10+SOC single point with band energies, 2 runs (18 atoms, 12 k-points): 6.3 min (bands at 15 k-points) and 24 min (with a search for the band edges over many further k-points) on 16 vCPUs (Intel Xeon).", "Together these used 44 vCPU-hours."]}}